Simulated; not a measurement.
{"formula": "Ca2I3Cl", "space_group": "C2/m", "property": "effective masses", "method": {"name": "r²SCAN+rVV10 without spin–orbit coupling or phonons, as the bare bands' conductivity masses, averaged over each edge's carriers at 300 K", "program": "The DFT code and BoltzTraP2 26.3.1", "known_error": "In our tests against HSE06 with spin–orbit coupling, r²SCAN's mean masses were 8% off for the electrons of 12 semiconductors and 13% off for the holes of nine, which were mostly too light."}, "notes": ["The layers lie in the bc plane.", "A carrier's mass is the harmonic mean over directions.", "The distance to the next band is the least at one k-point, among the states within 0.1 eV of the edge.", "Spin–orbit coupling on its heavy atoms can change the masses markedly.", "Coordinates of k are in the reciprocal axes of the conventional cell.", "The remaining notes are on the crystal's structure and ground state.", "The gap of a halide in r²SCAN+rVV10 is typically 25 to 35% too narrow, by our tests.", "With spin–orbit coupling a gap in r²SCAN+rVV10 is usually too narrow, so it needn't be nearer the real one than the gap without."], "caution": "The crystal's structure or ground state is in some doubt; see the notes after the results.", "structure": {"cell": {"a": 18.51, "b": 4.377, "c": 15.073, "beta": 131.35}, "sites": [["Ca", "4i", 0.2508, 0, 0.3721], ["Ca", "4i", 0.2442, 0, 0.8654], ["I", "4i", 0.1231, 0, 0.9384], ["I", "4i", 0.1188, 0, 0.4382], ["I", "4i", 0.3815, 0, 0.814], ["Cl", "4i", 0.3434, 0, 0.2856]], "relaxed_in": "r²SCAN+rVV10", "starting_structure": "a calculated one from the Alexandria database"}, "values": {"electron_mass_mₑ": 0.81, "electron_masses_by_direction_mₑ": {"along b": 0.49, "at 6° from the normal to the ab plane": 0.87, "at 6° from a": 2.0}, "electron_mass_within_layers_mₑ": 0.67, "electron_density_of_states_mass_mₑ": 1.2, "effective_density_of_conduction_states_at_300_K_per_cm3": 3.3e+19, "conduction_bottom_at": "zone-boundary point k = (1, 0, −1)", "distance_to_the_next_conduction_band_eV": 0.18, "hole_mass_mₑ": 2.3, "hole_masses_by_direction_mₑ": {"at 8° from a": 1.4, "along b": 2.0, "at 8° from the normal to the ab plane": 7.4}, "hole_mass_within_layers_mₑ": 2.5, "hole_density_of_states_mass_mₑ": 2.9, "effective_density_of_valence_states_at_300_K_per_cm3": 1.3e+20, "valence_top_at": "Γ", "distance_to_the_next_valence_band_eV": 0.0}, "ground_state": {"method": "r²SCAN+rVV10", "program": "dft", "energy_above_hull_meV_per_atom": 24, "magnetic_order": "none"}, "notes_on_the_results": {"notes": ["The remaining notes are on the crystal's structure and ground state.", "The crystal's relaxation moved far from the starting structure."]}, "run_times": {"this_property": ["r²SCAN+rVV10 single point with band energies, 6 runs (12 atoms, 24 k-points): from 10 s (bands at 36 k-points) to 43 s (bands at 320 k-points) on 16 vCPUs (Intel Xeon), summing to 2.5 min.", "BoltzTraP2, band interpolation and Boltzmann transport (12 atoms, 8 bands, 555 irreducible k-points): 22 s on 4 vCPUs (AMD EPYC).", "Together these used 41 vCPU-minutes."]}}